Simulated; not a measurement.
{"formula": "MgGaVO4", "space_group": "P4_1", "property": "electric field gradients and quadrupole couplings", "method": {"name": "r²SCAN+U (U = 1 eV on V)", "program": "dft", "known_error": "In our tests on 74 crystals, none a known magnet or with a U, 83 quadrupole couplings lay typically 10% from the measured ones, but small ones can be far off, and in four salts with nearly degenerate d orbitals Fe's Mössbauer splittings were mostly 1.6 to 3 times too large."}, "notes": ["The gradients are for atoms at rest. Vzz is the tensor's principal value of largest size. A coupling is the size of eQVzz/h, for the isotope's tabulated quadrupole moment Q (Stone, IAEA, INDC(NDS)-0833, 2021). A site's number counts its element's sites in the structure's order.", "The gradients are those of the magnetic state, whose order, uneven filling of the orbitals or slight distortion can give a site a gradient or an asymmetry that the structure's symmetry forbids. Where it makes a site's atoms differ, the largest is given. An NQR line leaves out the hyperfine field of that order, which would split it.", "The remaining notes are on the crystal's structure and ground state.", "In our tests on oxides, the gap in r²SCAN with a U missed measured ones by 0.5 eV on average, and was about as often too wide as too narrow.", "r²SCAN+U can choose the wrong magnetic order, or give one to a crystal that really has none.", "With a U, an order of the d orbitals can distort a crystal far more than it really does."], "caution": "Some of these results are doubtful; see the notes after them.", "structure": {"cell": {"a": 5.97, "c": 8.302}, "sites": [["Mg", "4a", 0.2467, 0.2479, 0], ["Ga", "4a", 0.0012, 0.7533, 0.1239], ["V", "4a", 0.2525, 0.5005, 0.3765], ["O", "4a", 0.0207, 0.2431, 0.3871], ["O", "4a", 0.0246, 0.7503, 0.3639], ["O", "4a", 0.2374, 0.4808, 0.6152], ["O", "4a", 0.2521, 0.5248, 0.1318]], "relaxed_in": "r²SCAN+U (U = 1 eV on V)", "starting_structure": "a calculated one from the Open Quantum Materials Database"}, "values": {"sites": {"Mg": {"Vzz_1e21_V_per_m2": 0.24, "asymmetry": 0.63, "isotope": "25Mg", "quadrupole_coupling_size_MHz": 1.15, "highest_NQR_line_MHz": 0.323}, "Ga": {"Vzz_1e21_V_per_m2": -2.21, "asymmetry": 0.92, "Vzz_axis": "at 40° to its shortest bond (to O)", "isotope": "69Ga", "quadrupole_coupling_size_MHz": 9.13, "highest_NQR_line_MHz": 5.17}, "V": {"Vzz_1e21_V_per_m2": -8.36, "asymmetry": 0.12, "isotope": "51V", "quadrupole_coupling_size_MHz": 10.5, "highest_NQR_line_MHz": 2.25}, "O1": {"Vzz_1e21_V_per_m2": 1.81, "asymmetry": 0.84, "isotope": "17O", "quadrupole_coupling_size_MHz": 1.12, "highest_NQR_line_MHz": 0.304}, "O2": {"Vzz_1e21_V_per_m2": 2.05, "asymmetry": 0.61, "isotope": "17O", "quadrupole_coupling_size_MHz": 1.27, "highest_NQR_line_MHz": 0.358}, "O3": {"Vzz_1e21_V_per_m2": -1.2, "asymmetry": 0.91, "isotope": "17O", "quadrupole_coupling_size_MHz": 0.744, "highest_NQR_line_MHz": 0.2}, "O4": {"Vzz_1e21_V_per_m2": -1.49, "asymmetry": 0.9, "isotope": "17O", "quadrupole_coupling_size_MHz": 0.925, "highest_NQR_line_MHz": 0.248}}}, "ground_state": {"method": "r²SCAN+U", "program": "dft", "energy_above_hull_meV_per_atom": 33, "magnetic_order": "antiferromagnetic"}, "notes_on_the_results": {"notes": ["By Löwdin's projections, Ga's p orbital along the axis of Vzz holds 0.46 electrons, and the two across it 0.46 each on average. These counts move charge from anions to cations, so they compare only between sites with like neighbours, and to about 0.03 electron. In our tests an imbalance of under 0.2 electron followed the gradient poorly.", "Where the asymmetry is near 1, Vzz's sign and axis say little.", "The remaining notes are on the crystal's structure and ground state.", "The crystal's relaxation began in space group P4_122 with 28 atoms in the primitive cell, and didn't keep that symmetry.", "The crystal lies 33 meV per atom above another structure of this formula, one from OQMD in space group P4_122.", "The electrons with a U may settle in several states, and this is the lowest that a search found in this cell."]}, "run_times": {"this_property": ["r²SCAN+U single point with electric field gradients (56 atoms, 96 k-points, spin-polarised): 2.1 min on 16 vCPUs (Intel Xeon).", "r²SCAN+U single point (56 atoms, 96 k-points, spin-polarised): 2.1 min on 16 vCPUs (AMD EPYC).", "Together these used 68 vCPU-minutes."]}}